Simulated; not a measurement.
{"formula": "Pa2NiSi3", "space_group": "Pmm2", "property": "band gap", "method": {"name": "HSE06, without phonons or spin–orbit coupling", "program": "dft", "known_error": "In our tests HSE06 closed several narrow gaps, of up to 0.3 eV, and an optical one of 0.75 eV. A zero can also be false where the real crystal has a lower symmetry."}, "notes": ["The remaining notes are on the crystal's structure and ground state.", "Few compounds of Pa have been made, so a missing competing phase is likelier than usual.", "DFT can miss strong correlation in the 5f bands of protactinium, so the real states at the Fermi level may be quite different."], "values": {"band_gap_eV": 0.0, "band_gap_with_spin_orbit_eV": null}, "structure": {"cell": {"a": 3.992, "b": 3.986, "c": 6.814}, "sites": [["Pa", "1a", 0, 0, 0], ["Pa", "1b", 0, 0.5, 0.4992], ["Ni", "1c", 0.5, 0, 0.6718], ["Si", "1c", 0.5, 0, 0.3453], ["Si", "1d", 0.5, 0.5, 0.1685], ["Si", "1d", 0.5, 0.5, 0.8249]], "relaxed_in": "r²SCAN", "starting_structure": "a calculated one from the Open Quantum Materials Database"}, "ground_state": {"method": "r²SCAN", "program": "dft", "energy_above_hull_meV_per_atom": 14, "band_gap_eV": 0.0, "band_gap_with_spin_orbit_eV": 0.0, "magnetic_order": "none"}, "notes_on_the_results": {"notes": ["HSE06 with spin–orbit coupling wasn't run, since so plain a metal would have no gap with it either.", "The remaining notes are on the crystal's structure and ground state.", "The crystal lies 14 meV per atom above another structure of this formula, one built by analogy with a form of Th₂NiSi₃, in space group P-6m2."]}, "run_times": {"this_property": ["HSE06 single point with band energies (6 atoms, 128 k-points, bands at 11 k-points): 67 s on 16 vCPUs (AMD EPYC)."]}}